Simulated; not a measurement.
{"film": "amorphous In–W oxide (In:W = 14:1)", "defect": "a proton", "series": "Protons in whole cells of amorphous oxides, from film to film", "method": "Plane-wave PAW DFT in our DFT code, at the one k-point (¼, ¼, ¼) and at the film's own fixed lattice. r²SCAN found the structures, with the middle of a smooth cutoff at 330 eV in the searches and then at 540 eV. HSE06, DD-PBE0 and HISS are single points at those structures, at 510 eV. DD-PBE0 has 1/ε∞ = 0.24 of exact exchange, by the film's calculated ε∞, and HISS is a double range-separated hybrid. An even number of electrons was relaxed without spin, and then tested for a lower magnetic state in r²SCAN, but in the hybrids' single points only where W has about a fifth or more of r²SCAN's highest filled level. \"HSE06, relaxed\" has each structure converged again in HSE06. The search alone was at the k-point (½, ½, ½). A site is named by the metals about its O in the perfect film. The proton was relaxed from three starts on every O, and from more on the lower ones, with no anneal of the film. The hydride was relaxed in holes throughout the cell, and again about the lowest. No search was made for single electrons on one or two W ions, which r²SCAN may not hold. A minimum or a hop wasn't kept if its atoms that move over 0.5 Å are 20 or more, and form a chain across the cell, and so join their own images. A glass can relax for good when it's disturbed. So at low or limiting minima the defect was undone and the film relaxed, and any gain of over 0.05 eV was added back there, and at each minimum that is nearer to that film than to the first. That test can miss a gain, so a low site may still owe some of its depth to one. It can also find a gain that a form hadn't taken, which puts that form too high. At −1, H was also searched throughout the cell as a hydroxyl beside two electrons that metals trap, mostly by drawing two metals together as the O between them made way, or by making room for a lone pair on any Sn, Sb or Ge. That search was at (¼, ¼, ¼), and passed over any form whose undoing left the glass itself lower. Each such form has its own correction for images. It had no hops, so how fast it arises is unknown. Hops between those minima were then tried in rounds, the likeliest to carry the flow first, by nudged elastic bands or from guessed saddles, and each saddle was converged and relaxed down both sides. It gets the lesser of their gains, and lies no lower than either. A converged elastic band also joins its own ends, at its top, and a low one that failed to was run longer, with twice the images. A band can step over a narrow saddle or a gain, or pass through a minimum or a hop that spans the cell, and so may join its ends too low. The search paired only minima whose O lie within 3.5 Å in the perfect film, and tried at most two hops between two O. But the film can shift two O together, so a last stage also allowed pairs whose O lie further apart, and any hop that was guessed to be low. It tried those that were likely to lower the way across, in up to six rounds. The long-range barrier is the top of the lowest way that was found from a site to its own periodic image, over the cell's lowest site, without the zero-point energy. The diffusivity D is that of one defect in equilibrium on the whole periodic network, as the mean of three axes. The search aims at the lowest way in any direction, so D is often that of one channel, which repeats from cell to cell. Rates are from harmonic transition-state theory with quantum modes and no thermal expansion, times Skodje and Truhlar's tunnelling factor for a parabolic barrier. A prefactor is one saddle's rate divided by exp(−barrier/kT), so it includes the zero-point energy, which the barrier leaves out. Every method's rate has r²SCAN's prefactor, in which any other mode within 15 cm⁻¹ of zero counts as 15. The modes are the whole cell's, at the search's settings. A site's share of the time includes its vibrations' free energy, and a rate from the lowest site counts only for that site's share. Only the sites and saddles that matter most were converged at 540 eV, and have their own hybrids and modes. The rest keep the search's energies, moved as those moved on average, though a hybrid can reorder them by a few tenths of an eV. A step's free energy is never taken as lower than that of either end. Where unconverged minima more than halved D in that way, the weightiest were converged too. A missed hop would make D too low, and a missed deeper site too high. A real film also has rarer and deeper sites than one cell, and other defects that trap, so fewer defects should move more slowly there. A formation energy has the Fermi level at the same method's conduction edge, with the atoms at rest, counts O from ½O₂ and H from ½H₂, and has Kumagai and Oba's correction for a charge's images, as the mean over the cell's converged structures at that charge. The level is the Fermi level at which the lowest forms that were found at the two charges tie, wherever they lie in the cell. It's counted from that edge, so one in the gap is negative. D at the edge is for the Fermi level at the conduction edge, if the proton freely becomes the cell's lowest hydride or, where that was searched, its lowest hydroxyl beside two trapped electrons, which are assumed not to move. It counts H's own three modes in each. A hydride can in fact hop, which may raise it by several decades where the (+1/−1) level is in the gap, while a lower form at −1 would lower it. A metal counts as bonded to O and to H within 2.65 and 2.45 Å for In and 2.55 and 2.25 Å for W. A bond to O is broken or made if it passes that by 0.15 Å on both sides.", "film's_making": "The film is modelled by 6 cubic and periodic cells of 156 atoms, with no surface and no hydrogen of their own. They're fully oxidised (In at +3, W at +6), so no cation dopes them, and they have no carriers. A learned potential cooled each from a melt, at 30 K/ps from 1,900 to 700 K, at no pressure. Its cations began mixed at random, and cells so small can't show whether they would separate. 1 more of this film's cells was dropped for beginning to crystallise. r²SCAN relaxed the cells to zero pressure, though a cube keeps a shear stress, mostly of 1 to 2 GPa, and aged them: it put a vacancy (neutral, and +2) or a proton at each O, or a hydride beside each metal atom, relaxed, undid that and relaxed again, and kept forms that were over 0.04 eV lower with no O–O or metal–metal bond. A wider search can still find lower ones. A sputtered or ALD film isn't made so, and its structure may differ.", "known_errors": "The following tests are of the same methods in amorphous In–Ga–Zn oxides, and not in this film. In six cells of different compositions, r²SCAN's search went on with more starts at every O and about 70% more hops, but within its limits on which minima it pairs. That moved the barrier by at most 0.04 eV (3%), and D at 300 °C by at most 0.4 of a decade. An anneal by a learned potential, of 32 ps at up to 900 K, then led to a deeper site in two, by 0.12 and 0.18 eV (9 and 15% of the barrier, and about a decade in D), or in all six, by up to 0.5, if changes that span the cell count. In 14 cells the lowest site and the two weightiest saddles were converged again in a cell eight times as large, in r²SCAN at the lower cutoff and with no new search. The heights of 27 saddles moved by 0.12 eV (root mean square; 9% of the mean barrier), and by up to 0.3, while 1 didn't converge. None of those cells was of lowered density. Some of a site's depth in a hybrid may be a gain of the film's that r²SCAN lacks. The remaining tests were of single hops in such films. At the full cutoff and with opposite finite differences, 12 hops' r²SCAN prefactors moved by 0.08 of a decade (root mean square; 20%), but the harmonic approximation itself wasn't tested. At the same structures, 31 r²SCAN barriers differed in VASP by 0.05 eV (root mean square; 6%). Against the RPA at the same structures, 36 barriers of defects with H were on average 12% lower in r²SCAN, and 7 to 8% in HSE06 and DD-PBE0, while HISS's scattered by 12%. For 24 of bare vacancies, the root mean square difference was 5% in HSE06 and DD-PBE0, 10% in r²SCAN and 14% in HISS.", "lab_check": "Nothing that this method gives for defects in this film has been checked against measurements. Against six measured amorphous oxides with Sn or Mg, HSE06's gaps were on average 31% too narrow, and HISS's and DD-PBE0's 12 and 15% off (root mean squares). What follows is of the same method in oxides of In, Ga and Zn alone. For H⁺ in crystalline In₂O₃, HSE06's diffusivity at 450 °C was 6 times the measured one, within our bar of 30 times, but its activation energy was 44% (0.21 eV) too high, which misses our bar of 25%. In amorphous InGaZnO₄, HSE06's diffusivity (a geometric mean of eight cells) was off from four measured ones by a factor of 12 (from the logarithms' root mean square), within the bar of 30, being about 12 times too low at 100 °C and 19 times too high at 400. Its activation energy was 54% (0.44 eV) over the slope through those four, which misses the bar of 25%, and the other methods' were 46 to 68% over. The search was widened after the first comparison, in which HSE06 had a factor of 14 and 61%. The four are from one study, by way of a later paper's figure, of films rich in H whose ratio we took to be 1:1:1, and don't lie on one line: deuterium's slope up to 200 °C is 0.89 eV, and H's from 300 °C is 1.29. In crystalline ZnO, where we set no bar as measured slopes disagree, HSE06's diffusivity at 300 °C was about 85 times two measured ones, which traps may lower. Models of films' anneals and transistors' drift that were built on like calculations have missed their tests against measurements.", "cell": {"name": "cell 3", "atoms": "In56 W4 O96", "side_Å": 12.8, "film's_density_g/cm³": 7.04, "defects_per_cm³": "5e+20"}, "search": "432 relaxations and 379 tried hops (19 of them in the last stage) gave 371 minima and 267 saddles that were kept. Of those, 7 sites and 12 tops were converged at 540 eV and kept, which in r²SCAN at 300 °C have 99% of the defect's time and 51% of the resistance. The main ones are given.", "lowest_sites": [{"site": "O 95 (In3)", "hydrogen": [{"nearest_O_Å": 0.973, "next_O_Å": 1.84, "between_those_O_Å": 2.75, "nearest_O's_metals": "In at 2.25 Å (5 O), In at 2.26 Å (6 O), In at 2.28 Å (6 O)", "Bader_charge_e": 0.62}], "film's_change": {"furthest_move": "O by 0.53 Å", "move_over_0.5_Å": "1 O", "bonds_broken": "1 In–O", "bonds_made": "1 In–O"}, "over_the_lowest_eV": {"r²SCAN": 0.0, "HSE06": 0.0, "DD-PBE0": 0.0, "HISS": 0.0, "HSE06, relaxed": 0.0}, "share_of_the_defect's_time_in_r²SCAN": {"100 °C": "73%", "400 °C": "60%"}}, {"site": "O 154 (In3)", "hydrogen": [{"nearest_O_Å": 0.987, "next_O_Å": 1.77, "between_those_O_Å": 2.76, "nearest_O's_metals": "In at 2.16 Å (6 O), In at 2.23 Å (6 O), In at 2.25 Å (6 O)", "Bader_charge_e": 0.62}], "film's_change": {"furthest_move": "In by 0.41 Å", "bonds_broken": "1 In–O"}, "over_the_lowest_eV": {"r²SCAN": 0.03, "HSE06": 0.05, "DD-PBE0": 0.05, "HISS": 0.1, "HSE06, relaxed": 0.05}, "share_of_the_defect's_time_in_r²SCAN": {"100 °C": "5%", "400 °C": "6%"}}], "lowest_way_across_in_r²SCAN": {"steps": 21, "sites": "O 118 (In4), O 110 (In3), O 94 (InW), O 126 (In4), O 76 (In2W), O 154 (In3), O 100 (In3), O 130 (In4), O 69 (In3), O 118 (In4)"}, "limiting_steps": [{"step": "the proton moves to another O", "top": "a saddle", "sites": ["In3", "In4"], "H_moves_Å": 2.41, "film's_change": {"furthest_move": "O by 0.60 Å", "move_over_0.5_Å": "1 O", "bonds_broken": "3 In–O", "bonds_made": "1 In–O"}, "hydrogen": [{"nearest_O_Å": 1.173, "next_O_Å": 1.28, "between_those_O_Å": 2.39, "nearest_O's_metals": "In at 2.19 Å (6 O), In at 2.31 Å (6 O), In at 2.49 Å (6 O), In at 2.55 Å (6 O)", "Bader_charge_e": 0.6}], "atoms_within_3.5_Å_of_the_moving_H_xyz": "H 0.00 0.00 0.00; O 0.36 1.01 -0.49; O -0.11 -0.81 0.99; In -0.20 1.04 1.94; In 2.38 0.25 -0.09; O -2.06 1.71 0.80; In -1.60 1.81 -1.42; O 2.07 0.60 2.03; In -1.51 -2.25 1.24; O 2.51 -1.92 -0.15; O -0.11 -1.92 -2.78; O -1.01 -3.28 -0.51", "imaginary_wavenumber_cm⁻¹": 914, "over_the_lowest_site_eV": {"r²SCAN": 1.32, "HSE06": 1.27, "DD-PBE0": 1.28, "HISS": 1.32, "HSE06, relaxed": 1.28}, "prefactor_from_r²SCAN's_lowest_site_THz": {"100 °C": 160.0, "200 °C": 68.0, "300 °C": 41.0, "400 °C": 29.0}, "share_of_the_network's_resistance_in_r²SCAN": {"100 °C": "21%", "400 °C": "9%"}, "sets_the_barrier_in": ["r²SCAN"]}, {"step": "the proton turns on its O", "top": "a shallow minimum, from which the path falls with no saddle", "sites": ["In2W"], "H_moves_Å": 1.25, "film's_change": {"furthest_move": "In by 0.98 Å", "move_over_0.5_Å": "1 In and 3 O", "bonds_broken": "2 In–O", "bonds_made": "3 In–O"}, "hydrogen": [{"nearest_O_Å": 1.02, "next_O_Å": 1.52, "between_those_O_Å": 2.52, "nearest_O's_metals": "W at 1.89 Å (6 O)", "Bader_charge_e": 0.62}], "atoms_within_3.5_Å_of_the_moving_H_xyz": "H 0.00 0.00 0.00; O -0.37 -0.93 -0.20; O 0.91 1.15 0.41; W -0.15 -1.80 1.46; O -0.40 -0.39 2.40; In 1.19 1.37 -1.70; O -0.89 1.50 -1.80; In -1.93 1.93 -0.14; O 1.75 -1.63 1.33; In 2.72 0.37 1.09; O 2.75 -0.11 -1.15; O -3.13 0.41 0.41; In 0.73 2.98 1.40; O 0.81 -0.09 -3.28; O -0.24 -3.42 0.11; O -1.32 2.72 1.66; O -2.14 -1.49 -2.31", "over_the_lowest_site_eV": {"r²SCAN": 1.16, "HSE06": 1.22, "DD-PBE0": 1.21, "HISS": 1.34, "HSE06, relaxed": 1.22}, "share_of_the_network's_resistance_in_r²SCAN": {"100 °C": "19%", "400 °C": "8%"}}, {"step": "the proton moves to another O", "top": "a saddle", "sites": ["In3", "In4"], "H_moves_Å": 1.68, "film's_change": {"furthest_move": "O by 0.59 Å", "move_over_0.5_Å": "1 O", "bonds_broken": "1 In–O", "bonds_made": "3 In–O"}, "hydrogen": [{"nearest_O_Å": 1.188, "next_O_Å": 1.29, "between_those_O_Å": 2.44, "nearest_O's_metals": "In at 2.13 Å (6 O), In at 2.13 Å (5 O), In at 2.48 Å (6 O)", "Bader_charge_e": 0.6}], "atoms_within_3.5_Å_of_the_moving_H_xyz": "H 0.00 0.00 0.00; O -0.90 0.72 -0.30; O 0.67 -1.04 0.34; In -1.47 -1.36 0.93; In -0.37 0.87 -2.36; O -0.80 -0.22 2.46; In 1.32 -0.18 2.28; In 1.92 -1.45 -1.38; O -0.04 -1.25 -2.49; O 1.87 0.61 -2.19; O 2.50 1.13 1.18; In -2.46 1.77 0.69; O -2.38 -2.22 -0.71", "imaginary_wavenumber_cm⁻¹": 962, "over_the_lowest_site_eV": {"r²SCAN": 1.28, "HSE06": 1.43, "DD-PBE0": 1.42, "HISS": 1.61, "HSE06, relaxed": 1.45}, "prefactor_from_r²SCAN's_lowest_site_THz": {"100 °C": 410.0, "200 °C": 130.0, "300 °C": 68.0, "400 °C": 44.0}, "share_of_the_network's_resistance_in_r²SCAN": {"100 °C": "9%", "400 °C": "12%"}}, {"step": "the proton moves to another O", "top": "a saddle", "sites": ["In4", "In4"], "H_moves_Å": 1.06, "film's_change": {"furthest_move": "In by 0.40 Å", "bonds_made": "1 In–O"}, "hydrogen": [{"nearest_O_Å": 1.182, "next_O_Å": 1.28, "between_those_O_Å": 2.45, "nearest_O's_metals": "In at 2.11 Å (5 O), In at 2.18 Å (5 O), In at 2.23 Å (5 O)", "Bader_charge_e": 0.59}], "atoms_within_3.5_Å_of_the_moving_H_xyz": "H 0.00 0.00 0.00; O 0.98 -0.56 -0.35; O -0.99 0.63 0.52; In 1.77 0.87 1.09; In -2.12 -0.85 -0.38; O 1.14 -0.77 2.30; In 1.06 -0.40 -2.46; O -1.13 -0.77 -2.35; O -0.97 -2.46 0.85; In 1.13 -2.37 0.94; O 0.57 2.35 1.91; In -0.91 1.11 2.80; O 2.33 1.99 -0.75; O 0.15 1.53 -2.84; In 0.69 3.10 -1.37; In -2.60 2.32 0.09", "imaginary_wavenumber_cm⁻¹": 859, "over_the_lowest_site_eV": {"r²SCAN": 1.28, "HSE06": 1.35, "DD-PBE0": 1.34, "HISS": 1.53, "HSE06, relaxed": 1.33}, "prefactor_from_r²SCAN's_lowest_site_THz": {"100 °C": 15.0, "200 °C": 7.5, "300 °C": 4.7, "400 °C": 3.4}, "share_of_the_network's_resistance_in_r²SCAN": {"100 °C": "0%", "400 °C": "0%"}, "sets_the_barrier_in": ["HSE06", "DD-PBE0", "HISS", "HSE06, relaxed"]}], "long-range_barrier_eV": {"r²SCAN": 1.32, "HSE06": 1.35, "DD-PBE0": 1.34, "HISS": 1.53, "HSE06, relaxed": 1.33}, "its_range_across_methods": {"eV": 0.21, "percent_of_their_mean": 15}, "that_barrier_plus_the_lowest_site's_formation_energy_eV": {"r²SCAN": -0.33, "HSE06": -0.2, "DD-PBE0": 0.07, "HISS": 0.25, "HSE06, relaxed": -0.19}, "level_(+1/−1)_between_the_lowest_forms,_with_H⁻_alone_at_−1,_from_the_conduction_edge_eV": {"r²SCAN": 1.39, "HSE06": 1.26, "DD-PBE0": 0.99, "HISS": 0.88, "HSE06, relaxed": 1.21}, "that_level_with_the_lower_of_H⁻_and_a_hydroxyl_beside_two_trapped_electrons_eV": {"r²SCAN": 1.09, "HSE06": 0.98, "DD-PBE0": 0.71, "HISS": 0.76, "HSE06, relaxed": 0.93}, "methods_agree_on_that_one's_sign": true, "note_on_it": "In r²SCAN and HSE06 it rests on a shallow trap, whose electrons the band may take in a larger cell.", "diffusivity": {"100 °C": {"log10_of_D_in_cm²/s": {"r²SCAN": -18.1, "HSE06": -19.0, "DD-PBE0": -19.0, "HISS": -21.0, "HSE06, relaxed": -19.2}, "range_in_decades": 2.9, "log10_of_D_at_the_edge": "the same", "proton's_over_deuteron's_in_r²SCAN": 2.6}, "200 °C": {"log10_of_D_in_cm²/s": {"r²SCAN": -14.8, "HSE06": -15.4, "DD-PBE0": -15.4, "HISS": -16.9, "HSE06, relaxed": -15.5}, "range_in_decades": 2.1, "log10_of_D_at_the_edge": "the same", "proton's_over_deuteron's_in_r²SCAN": 2.0}, "300 °C": {"log10_of_D_in_cm²/s": {"r²SCAN": -12.6, "HSE06": -13.1, "DD-PBE0": -13.1, "HISS": -14.2, "HSE06, relaxed": -13.1}, "range_in_decades": 1.6, "log10_of_D_at_the_edge": "the same", "proton's_over_deuteron's_in_r²SCAN": 1.7}, "400 °C": {"log10_of_D_in_cm²/s": {"r²SCAN": -11.0, "HSE06": -11.4, "DD-PBE0": -11.4, "HISS": -12.3, "HSE06, relaxed": -11.4}, "range_in_decades": 1.3, "log10_of_D_at_the_edge": "the same", "proton's_over_deuteron's_in_r²SCAN": 1.6}}, "Arrhenius_fit_of_D": {"activation_energy_eV": {"r²SCAN": 1.18, "HSE06": 1.26, "DD-PBE0": 1.26, "HISS": 1.46, "HSE06, relaxed": 1.29}, "log10_of_D0_in_cm²/s": {"r²SCAN": -2.2, "HSE06": -2.0, "DD-PBE0": -2.0, "HISS": -1.3, "HSE06, relaxed": -1.8}}, "notes": ["The defect was undone at 46 minima of charge +1, and the film gained under 0.05 eV at each.", "At 1 of these sites and saddles the modes failed, or didn't suit a minimum or a saddle, so the others' stand in.", "The last stage ended with some hops still worth trying.", "At 1 of the sites and tops that matter the run at the full cutoff failed or moved away, so the search's energy stands in."], "run_times": ["rough r²SCAN relaxations of a search, in our DFT code, 52 runs (156 atoms): 36 to 300 s each on 4 vCPUs (AMD EPYC, Intel Xeon).", "rough r²SCAN searches for saddles, from guesses or nudged elastic bands, with their descents, in our DFT code, 378 runs (157 atoms): 100 to 4,063 s each on 4 vCPUs (AMD EPYC, Intel Xeon).", "rough r²SCAN nudged elastic bands with twice the images, and their saddles and descents, in our DFT code, 4 runs (157 atoms): 516 to 2,530 s each on 8 vCPUs (AMD EPYC, Intel Xeon).", "r²SCAN relaxation and single point, in our DFT code, 8 runs (157 atoms): 196 to 760 s each on 8 vCPUs (AMD EPYC, Intel Xeon).", "single points in HSE06, DD-PBE0, HISS, with the search for lower states, in our DFT code, 19 runs (157 atoms): 45 to 69 s each on one H100.", "HSE06 relaxation and single point, in our DFT code, 8 runs (157 atoms): 24 to 34 s each on one H100.", "the whole cell's rough r²SCAN force constants, by finite differences, in our DFT code, 19 runs (157 atoms): 123 to 166 s each on one H100.", "r²SCAN saddle search and single point, in our DFT code, 11 runs (157 atoms): 342 to 859 s each on 8 vCPUs (AMD EPYC, Intel Xeon).", "HSE06 saddle search and single point, in our DFT code, 11 runs (157 atoms): 34 to 63 s each on one H100.", "the molecule H₂ in each method, in our DFT code (2 atoms): 312 s on 8 vCPUs (Intel Xeon)."]}